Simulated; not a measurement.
{"formula": "CaPd2Si2", "space_group": "P4/nmm", "property": "electric field gradients and quadrupole couplings", "method": {"name": "r²SCAN", "program": "our DFT code", "known_error": "In our tests on 74 crystals, 83 quadrupole couplings of various elements lay typically 10% from the measured ones, and within 25% four times in five, though small ones can be far off."}, "notes": ["The gradients are for atoms at rest. Vzz is the tensor's principal value of largest size. A coupling is the size of eQVzz/h, for the isotope's tabulated quadrupole moment Q (Stone, IAEA, INDC(NDS)-0833, 2021). A site's number counts its element's sites in the structure's order."], "caution": "Some of these results are doubtful; see the notes after them.", "values": {"sites": {"Ca": {"Vzz_1e21_V_per_m2": 0.92, "asymmetry": 0.0, "Vzz_axis": "along c", "isotope": "43Ca", "quadrupole_coupling_size_MHz": 0.903, "highest_NQR_line_MHz": 0.193}, "Pd1": {"Vzz_1e21_V_per_m2": 3.21, "asymmetry": 0.0, "isotope": "105Pd", "quadrupole_coupling_size_MHz": 51.3, "highest_NQR_line_MHz": 15.4}, "Pd2": {"Vzz_1e21_V_per_m2": -1.83, "asymmetry": 0.0, "isotope": "105Pd", "quadrupole_coupling_size_MHz": 29.3, "highest_NQR_line_MHz": 8.78}, "Si1": {"Vzz_1e21_V_per_m2": -3.68, "asymmetry": 0.0}, "Si2": {"Vzz_1e21_V_per_m2": -0.46, "asymmetry": 0.0}}}, "structure": {"origin_choice": 2, "cell": {"a": 4.164, "c": 10.062}, "sites": [["Ca", "2c", 0.25, 0.25, 0.2535], ["Pd", "2a", 0.75, 0.25, 0], ["Pd", "2c", 0.25, 0.25, 0.6286], ["Si", "2b", 0.75, 0.25, 0.5], ["Si", "2c", 0.25, 0.25, 0.8719]], "relaxed_in": "r²SCAN", "starting_structure": "a calculated one from the Open Quantum Materials Database"}, "ground_state": {"method": "r²SCAN", "program": "our DFT code", "energy_above_hull_meV_per_atom": 50, "magnetic_order": "none"}, "notes_on_the_results": {"notes": ["The gradient at Pd1 and Pd2 is what is left of large parts that cancel. In our repeats of gradients over 0.3 × 10²¹ V/m² that passed our other checks, our DFT code's and VASP's sizes differed by over a quarter at 3 of 36 sites of Pd and 12 of 55 of Pt.", "At Pd1, Pd2, Si1 and Si2, a coarser mesh of k-points may change the gradient by up to a quarter, or by 0.04 × 10²¹ V/m² where it is small.", "The remaining notes are on the crystal's structure and ground state.", "The crystal lies 50 meV per atom above another structure of this formula, one from the Materials Project in space group I4/mmm."]}, "run_times": {"this_property": ["Our DFT code, r²SCAN single point with electric field gradients, 2 runs (10 atoms): 8 s (2,250 k-points) and 8 s (1,152 k-points) on 16 vCPUs (AMD EPYC)."]}}